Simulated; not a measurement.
{"formula": "Pd3Au3Te8", "space_group": "R-3m", "property": "plasma frequency and Fermi velocity", "method": {"name": "r²SCAN+rVV10", "program": "The DFT code and BoltzTraP2 26.3.1", "known_error": "In our tests on 28 metals, its plasma frequencies missed the measured ones by 13% in the median and were mostly too high, most of all in the magnets Fe and FeSn, at 1.7 and 2.6 times the measured."}, "notes": ["BoltzTraP2 interpolated the bands from 189 irreducible k-points. The sums over the Fermi surface are at 300 K, without spin–orbit coupling. The plasma frequency is Drude's, unscreened. All electrons are taken to have one mean free path λ, which isn't calculated. Correlations that make electrons heavier are left out."], "structure": {"cell": {"a": 8.063, "c": 19.85}, "sites": [["Pd", "9d", 0.5, 0, 0.5], ["Au", "3a", 0, 0, 0], ["Au", "6c", 0, 0, 0.3733], ["Te", "6c", 0, 0, 0.2375], ["Te", "18h", 0.1533, 0.8467, 0.0904]], "relaxed_in": "r²SCAN+rVV10", "starting_structure": "a calculated one from the Alexandria database"}, "values": {"plasma_frequency_eV": 2.94, "rms_fermi_velocity_1e5_m_per_s": 3.82, "resistivity_times_mean_free_path_1e-16_ohm_m2": 23.4, "lowest_plasma_frequency_eV": 2.93, "highest_plasma_frequency_eV": 2.94, "resistivity_times_mean_free_path_along_best_axis_1e-16_ohm_m2": 23.0, "resistivity_times_mean_free_path_along_worst_axis_1e-16_ohm_m2": 24.1}, "ground_state": {"method": "r²SCAN+rVV10", "program": "dft", "energy_above_hull_meV_per_atom": 85, "magnetic_order": "none"}, "notes_on_the_results": {"notes": ["The plasma frequency is 2.94 eV in the ab plane and 2.93 along c, with a root mean square of 2.94. On their own k-mesh, these sums have 0.60 states per eV and atom at the Fermi level.", "The resistivity times λ is 23.0 × 10⁻¹⁶ Ω m² in the ab plane and 24.1 along c, with a harmonic mean of 23.4."]}, "run_times": {"this_property": ["r²SCAN+rVV10 single point with band energies, 5 runs (14 atoms, 5×5×5 k-mesh): from 16 s (bands at 32 k-points) to 72 s (bands at 320 k-points) on 16 vCPUs, summing to 3.5 min.", "BoltzTraP2, band interpolation and Boltzmann transport, 3 runs (14 atoms, 9 bands): from 3 s (32 irreducible k-points) to 4 s (189 irreducible k-points) on 4 vCPUs (AMD EPYC), summing to 10 s.", "Together these used 56 vCPU-minutes."]}}